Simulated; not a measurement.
{"property": "core-level binding energies and their shifts (XPS)", "surface": "bare Pt(111)", "species": "Hhfac (hexafluoroacetylacetone (enol)), adsorbed whole. 3 of its C are each bonded to 1 Pt of the surface; 1 of its O is bonded to 1 Pt of the surface.", "structure_from": "r²SCAN+rVV10 in our DFT code relaxed it, after a search with a learned potential. It's the lowest structure found in which the adsorbate stays whole, and its reactions, which may lead lower, weren't searched for. In that functional it lies at -1.67 eV from the clean slab and the free adsorbate.", "series": ["Core levels after adsorption of Hhfac on the close-packed faces of bare metals, changing the metal"], "slab": "The slab was cut from the bulk crystal, with 4 atomic layers. The lowest 2 are held at the bulk's places. Here its cell has 64 Pt, 2 O, 5 C, 6 F and 2 H in all, on 1.07 nm², which makes 0.94 of the added species per nm².", "definition": "A binding energy is the energy that takes one electron out of that atom's core shell, with the other electrons relaxed and the nuclei held, as in the main line of an X-ray photoelectron spectrum (XPS). It counts from the Fermi level. For a shift from a gas, the clean face's work function is added. A shift is this line less the other, so that a positive one is a higher binding energy. Its initial-state part is the change in the depth of the shell's Kohn–Sham level without a hole, and its final-state part is the rest, which is negative where the hole is better screened. Satellites, multiplets and vibrations are left out.", "method": "Plane-wave PAW DFT in VASP 6.6.1, in r²SCAN, RPBE and PBEsol, all on that one structure, with a cutoff of 450 eV, real-space projectors, Gaussian smearing of 0.15 eV, a Γ-centred 3×3 mesh, and the Coulomb kernel cut off across the vacuum. The PAW files are Pt, O, C, F and H. Each energy is the difference of two self-consistent total energies, with and without the hole (ΔSCF). The hole is spherical and has no spin, and the rest of the core is frozen. The runs have no spin. The electron goes to the Fermi level. Our own classical correction, for a charge and its mirror image with the calculated dipole, takes out the repulsion of the hole's periodic images. Charges are Bader's, from critic2, and count the hole's own. They're only a rough guide to a shift, since a hole makes its atom's basin swell, and the border between two atoms of one element moves easily. So a species' gain of Bader electrons overstates what the hole draws from the slab, most of all where its atom is bonded to the surface. A bond here is a distance within about 0.4 Å of the sum of two covalent radii.", "scale": "The calculation gives only differences, so each functional is made to match one measured line of each element, which no shift depends on: O 1s at 539.9 eV in H2O gas (as given by Ozaki et al., 2016); C 1s at 290.84 eV in CH4 gas (as given by Wang and Chong, 2025); F 1s at 694.31 eV in HF gas (as given by Beach, 1985); Pt 4f7/2 at 71.07 eV from the Fermi level in platinum (as given by NIST Technical Note 1289).", "known_errors": "Our lab check was on faces of metals, clean and with atoms or small molecules. r²SCAN missed 19 measured shifts of the substrate's own top atoms by 0.07 eV on average, or 20% of their mean size (RPBE by 0.06 eV and PBEsol by 0.06 eV), and by 0.1 at most, and had the right sign in 15 of the 15 of 0.2 eV or more. It missed 34 binding energies by 0.20 eV on average, or 0.05% (RPBE by 0.26 eV and PBEsol by 0.27 eV), and by 0.7 at most. In a change of those from one species or surface to another it missed by 0.29 eV, or 23% of the changes' mean size. That met our own marks. It had no case like this one, with such a species on this sort of substrate, so these values' errors may be larger. On the molecules by which we chose the PAW files, r²SCAN's shifts differed on average from those of all-electron PySCF, whose whole core relaxes, by 0.03 eV for O (2%; 8 molecules; 0.05 eV in the final-state part alone), 0.05 eV for C (1%; 10 molecules; 0.03 eV in the final-state part alone), 0.03 eV for F (3%; 8 molecules; 0.01 eV in the final-state part alone) and 0.03 eV for Pt (2%; 3 molecules; 0.05 eV in the final-state part alone). In tests on Al, Cu or Ru, a line moved by 0.02 eV on average and 0.07 at most with the holes twice as far apart, at the same coverage (6 holes, in PBEsol); by 0.01 eV on average and 0.02 at most with a finer k-mesh (6 holes, in PBEsol); by 0.04 eV on average and 0.14 at most with a cutoff of 600 eV and exact projectors (6 holes, in r²SCAN). At the top of a tall species the holes' distance moved one by 0.11 eV. No thicker slab of a metal was tested. No shift of a surface species from a free molecule was checked against measurements, and such a one also has the error of the face's vacuum level. The lines are for this coverage, and include the field of the species in the other cells. In three PBEsol tests outside metals, a quarter of the coverage moved a line by 0.14 to 0.37 eV, or 14 to 27% of the species' change to the vacuum level. A line also depends on its structure: bonds 0.02 Å shorter moved one molecule's Hf 4f by 0.22 eV.", "substrate": {"about": "Its own lines are of a hole in a supercell of 64 atoms of the bulk crystal, at the slab's calculated lattice. The scales' crystals have lattices of their own, so even a pure metal's line can differ a little from the one that sets its scale.", "binding_energy_eV": {"Pt 4f7/2": {"r²SCAN": 71.06, "RPBE": 71.06, "PBEsol": 71.06}}, "clean_face's_work_function_eV": {"r²SCAN": 5.79, "RPBE": 5.53, "PBEsol": 5.84}, "work_function_with_the_species_in_r²SCAN_eV": 5.86}, "lines": [{"line": "O 1s", "atom": "O1", "which_is": "O in Hhfac, bonded to C, and to Pt of the surface", "atoms_like_it_with_itself": 1, "bond_lengths_ang": {"C": [1.36], "surface Pt": [2.09]}, "hydrogen_bonds": ["accepted from O, 1.65 Å from the H"], "height_over_the_clean_face's_outermost_heavy_atom_ang": 2.0, "binding_energy_eV": {"r²SCAN": 530.22, "RPBE": 530.26, "PBEsol": 530.42}, "shifts": [{"from": "free Hhfac's O bonded to C", "eV": {"PBEsol": -2.69}, "initial-state_part_in_r²SCAN_eV": 0.28, "final-state_part_in_r²SCAN_eV": -3.18}], "in_r²SCAN": {"bader_charge_without_and_with_the_hole_e": [-1.04, -0.7], "species'_gain_of_bader_electrons_with_the_hole": 0.74, "correction_for_the_hole's_images_already_included_eV": -0.01}}, {"line": "C 1s", "atom": "C2", "which_is": "C in Hhfac, bonded to O and 2 C, and to Pt of the surface", "atoms_like_it_with_itself": 1, "bond_lengths_ang": {"O": [1.36], "C": [1.49, 1.53], "surface Pt": [2.11]}, "height_over_the_clean_face's_outermost_heavy_atom_ang": 2.0, "binding_energy_eV": {"r²SCAN": 285.53, "RPBE": 285.52, "PBEsol": 285.64}, "shifts": [{"from": "free Hhfac's C bonded to O and 2 C (the one at 294.47 eV in r²SCAN, 1.23, 1.43 and 1.54 Å from its heavy neighbours)", "eV": {"r²SCAN": -3.15, "RPBE": -3.05, "PBEsol": -2.88}, "initial-state_part_in_r²SCAN_eV": 0.0, "final-state_part_in_r²SCAN_eV": -3.15}], "in_r²SCAN": {"bader_charge_without_and_with_the_hole_e": [0.64, -0.38], "species'_gain_of_bader_electrons_with_the_hole": 0.91, "correction_for_the_hole's_images_already_included_eV": -0.01}}, {"line": "C 1s", "atom": "C3", "which_is": "C in Hhfac, bonded to O and 2 C, and to Pt of the surface", "atoms_like_it_with_itself": 1, "bond_lengths_ang": {"O": [1.34], "C": [1.43, 1.53], "surface Pt": [2.24]}, "height_over_the_clean_face's_outermost_heavy_atom_ang": 2.4, "binding_energy_eV": {"r²SCAN": 285.95, "RPBE": 285.89, "PBEsol": 286.02}, "shifts": [{"from": "free Hhfac's C bonded to O and 2 C (the one at 294.33 eV in r²SCAN, 1.31, 1.36 and 1.52 Å from its heavy neighbours)", "eV": {"r²SCAN": -2.59, "RPBE": -2.58, "PBEsol": -2.41}, "initial-state_part_in_r²SCAN_eV": 0.52, "final-state_part_in_r²SCAN_eV": -3.11}], "in_r²SCAN": {"bader_charge_without_and_with_the_hole_e": [0.64, -0.44], "species'_gain_of_bader_electrons_with_the_hole": 0.9, "correction_for_the_hole's_images_already_included_eV": -0.01}}, {"line": "F 1s", "atom": "F4", "which_is": "F in Hhfac, bonded to C", "atoms_like_it_with_itself": 6, "bond_lengths_ang": {"C": [1.34]}, "height_over_the_clean_face's_outermost_heavy_atom_ang": 3.1, "binding_energy_eV": {"r²SCAN": 686.81, "RPBE": 686.77, "PBEsol": 686.75}, "shifts": [{"from": "free Hhfac's F bonded to C (the mean of 6 such atoms, at 694.49 eV in r²SCAN, which lie from 694.41 to 694.63)", "eV": {"r²SCAN": -1.89, "RPBE": -1.95, "PBEsol": -1.86}, "initial-state_part_in_r²SCAN_eV": -0.01, "final-state_part_in_r²SCAN_eV": -1.88}], "in_r²SCAN": {"bader_charge_without_and_with_the_hole_e": [-0.67, 0.05], "species'_gain_of_bader_electrons_with_the_hole": 0.49, "range_of_the_like_atoms'_initial-state_shifts_from_this_one_eV": [-0.14, 0.38], "correction_for_the_hole's_images_already_included_eV": -0.11}}, {"line": "C 1s", "atom": "C5", "which_is": "C in Hhfac, bonded to H and 2 C, and to Pt of the surface", "atoms_like_it_with_itself": 1, "bond_lengths_ang": {"H": [1.09], "C": [1.43, 1.49], "surface Pt": [2.16]}, "height_over_the_clean_face's_outermost_heavy_atom_ang": 2.2, "binding_energy_eV": {"r²SCAN": 284.28, "RPBE": 284.29, "PBEsol": 284.38}, "shifts": [{"from": "free Hhfac's C bonded to H and 2 C", "eV": {"r²SCAN": -1.73, "RPBE": -1.75, "PBEsol": -1.59}, "initial-state_part_in_r²SCAN_eV": 1.32, "final-state_part_in_r²SCAN_eV": -3.05}], "in_r²SCAN": {"bader_charge_without_and_with_the_hole_e": [-0.03, -1.11], "species'_gain_of_bader_electrons_with_the_hole": 0.85, "correction_for_the_hole's_images_already_included_eV": -0.01}}, {"line": "O 1s", "atom": "O6", "which_is": "O in Hhfac, bonded to H and C", "atoms_like_it_with_itself": 1, "bond_lengths_ang": {"H": [1.0], "C": [1.34]}, "hydrogen_bonds": ["donated to O, 1.65 Å from the H"], "height_over_the_clean_face's_outermost_heavy_atom_ang": 2.7, "binding_energy_eV": {"r²SCAN": 532.0, "RPBE": 531.99, "PBEsol": 532.0}, "shifts": [{"from": "free Hhfac's O bonded to H and C", "eV": {"r²SCAN": -2.65, "RPBE": -2.7, "PBEsol": -2.56}, "initial-state_part_in_r²SCAN_eV": -0.06, "final-state_part_in_r²SCAN_eV": -2.59}], "in_r²SCAN": {"bader_charge_without_and_with_the_hole_e": [-1.19, -0.77], "species'_gain_of_bader_electrons_with_the_hole": 0.69, "correction_for_the_hole's_images_already_included_eV": -0.02}}, {"line": "C 1s", "atom": "C7", "which_is": "C in Hhfac, bonded to 3 F and C", "atoms_like_it_with_itself": 1, "bond_lengths_ang": {"F": [1.33, 1.34, 1.35], "C": [1.53]}, "height_over_the_clean_face's_outermost_heavy_atom_ang": 3.1, "binding_energy_eV": {"r²SCAN": 290.89, "RPBE": 290.69, "PBEsol": 290.71}, "shifts": [{"from": "free Hhfac's C bonded to 3 F and C (the one at 298.76 eV in r²SCAN, 1.32, 1.34, 1.35 and 1.54 Å from its heavy neighbours)", "eV": {"r²SCAN": -2.08, "RPBE": -2.1, "PBEsol": -2.0}, "initial-state_part_in_r²SCAN_eV": 0.09, "final-state_part_in_r²SCAN_eV": -2.17}], "in_r²SCAN": {"bader_charge_without_and_with_the_hole_e": [1.87, 0.88], "species'_gain_of_bader_electrons_with_the_hole": 0.65, "correction_for_the_hole's_images_already_included_eV": -0.07}}, {"line": "C 1s", "atom": "C8", "which_is": "C in Hhfac, bonded to 3 F and C", "atoms_like_it_with_itself": 1, "bond_lengths_ang": {"F": [1.34, 1.34, 1.34], "C": [1.53]}, "height_over_the_clean_face's_outermost_heavy_atom_ang": 3.2, "binding_energy_eV": {"r²SCAN": 291.38, "RPBE": 291.15, "PBEsol": 291.15}, "shifts": [{"from": "free Hhfac's C bonded to 3 F and C (the one at 299.11 eV in r²SCAN, 1.34, 1.34, 1.34 and 1.52 Å from its heavy neighbours)", "eV": {"r²SCAN": -1.94, "RPBE": -2.01, "PBEsol": -1.9}, "initial-state_part_in_r²SCAN_eV": 0.2, "final-state_part_in_r²SCAN_eV": -2.14}], "in_r²SCAN": {"bader_charge_without_and_with_the_hole_e": [1.88, 0.85], "species'_gain_of_bader_electrons_with_the_hole": 0.63, "correction_for_the_hole's_images_already_included_eV": -0.07}}, {"line": "Pt 4f7/2", "atom": "Pt9", "which_is": "surface Pt bonded to 9 Pt, and to 2 C of the species", "atoms_like_it_with_itself": 1, "bond_lengths_ang": {"Pt": "2.72 to 3.03", "species C": [2.16, 2.24]}, "height_over_the_clean_face's_outermost_heavy_atom_ang": 0.2, "binding_energy_eV": {"r²SCAN": 71.62, "RPBE": 71.55, "PBEsol": 71.52}, "shifts": [{"from": "the substrate's own line", "eV": {"r²SCAN": 0.56, "RPBE": 0.49, "PBEsol": 0.46}, "initial-state_part_in_r²SCAN_eV": 0.23, "final-state_part_in_r²SCAN_eV": 0.33}], "in_r²SCAN": {"bader_charge_without_and_with_the_hole_e": [0.03, 0.08], "correction_for_the_hole's_images_already_included_eV": 0.0}}, {"line": "Pt 4f7/2", "atom": "Pt10", "which_is": "surface Pt bonded to 9 Pt, and to C of the species", "atoms_like_it_with_itself": 1, "bond_lengths_ang": {"Pt": "2.75 to 2.89", "species C": [2.11]}, "height_over_the_clean_face's_outermost_heavy_atom_ang": 0.1, "binding_energy_eV": {"r²SCAN": 71.43, "RPBE": 71.36, "PBEsol": 71.34}, "shifts": [{"from": "the substrate's own line", "eV": {"r²SCAN": 0.37, "RPBE": 0.3, "PBEsol": 0.27}, "initial-state_part_in_r²SCAN_eV": -0.06, "final-state_part_in_r²SCAN_eV": 0.43}], "in_r²SCAN": {"bader_charge_without_and_with_the_hole_e": [0.04, 0.08], "correction_for_the_hole's_images_already_included_eV": 0.0}}, {"line": "Pt 4f7/2", "atom": "Pt11", "which_is": "surface Pt bonded to 9 Pt, and to O of the species", "atoms_like_it_with_itself": 1, "bond_lengths_ang": {"Pt": "2.71 to 3.03", "species O": [2.09]}, "height_over_the_clean_face's_outermost_heavy_atom_ang": 0.0, "binding_energy_eV": {"r²SCAN": 71.3, "RPBE": 71.24, "PBEsol": 71.23}, "shifts": [{"from": "the substrate's own line", "eV": {"r²SCAN": 0.23, "RPBE": 0.18, "PBEsol": 0.17}, "initial-state_part_in_r²SCAN_eV": 0.14, "final-state_part_in_r²SCAN_eV": 0.09}], "in_r²SCAN": {"bader_charge_without_and_with_the_hole_e": [0.18, 0.19], "correction_for_the_hole's_images_already_included_eV": 0.0}}], "agreement_of_the_functionals": {"shifts_whose_sign_they_agree_on": 11, "shifts_whose_sign_they_disagree_on": 0, "their_mean_span": "0.14 eV, or 8% of the shifts' mean size"}, "clean_face's_top_atoms'_binding_energies_in_r²SCAN_eV": ["Pt bonded to 9 Pt, 0.0 Å deep: 70.72", "Pt bonded to 12 Pt, 2.3 Å deep: 71.01"], "structure": {"about": "In Å, with z along the outward normal. The atoms with lines are numbered, and the rest of the species and the slab's nearest atoms follow.", "cell_ang": [[11.102, 0.0, 0.0], [-5.551, 9.615, 0.0], [0.0, 0.0, 22.0]], "atoms": ["O1 0.00 0.00 0.00", "C2 -1.30 -0.41 0.02", "C3 -0.36 -2.74 0.42", "F4 -3.37 0.02 1.12", "C5 -1.47 -1.88 0.13", "O6 0.87 -2.30 0.70", "C7 -2.08 0.37 1.10", "C8 -0.62 -4.05 1.15", "Pt9 -0.84 -2.70 -1.77", "Pt10 -2.15 -0.12 -1.89", "Pt11 0.64 -0.07 -1.99", "F -0.60 -3.80 2.47", "F 0.32 -4.97 0.90", "F -1.82 -4.58 0.86", "F -1.56 0.07 2.31", "F -1.99 1.69 0.93", "H -2.46 -2.25 0.40", "H 0.84 -1.31 0.52", "Pt 1.94 0.62 -4.26", "Pt 2.01 2.27 -2.02", "Pt -2.21 -5.04 -2.04", "Pt -3.62 -2.58 -2.05", "Pt -3.57 2.23 -2.03", "Pt 0.62 -5.03 -2.04", "Pt 3.40 -0.16 -2.01", "Pt -0.79 2.31 -2.06", "Pt 0.55 -1.75 -4.23", "Pt -4.95 -0.16 -2.01", "Pt -0.82 0.65 -4.30", "Pt -0.80 -4.11 -4.24", "Pt 2.00 -2.57 -2.04", "Pt -2.17 -1.75 -4.23", "Pt -3.55 0.62 -4.26"]}, "run_times": ["the ground state of a slab in VASP, in PBEsol and then RPBE and then r²SCAN (79 atoms): 1,948 s on 16 vCPUs (Intel Xeon).", "a core hole of a slab in VASP, in PBEsol and then RPBE and then r²SCAN, 11 runs (79 atoms): 1,326 to 2,704 s each on 16 vCPUs (AMD EPYC, Intel Xeon)."]}